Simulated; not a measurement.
{"material": "amorphous Ge₂₃Sn₁₄Te₃₂Se₃₁", "family": "infrared chalcogenide glasses", "design": {"base": "Te", "second": "Se", "second_percent": 31, "third": "Sn", "third_percent": 14, "fourth": "Ge", "fourth_percent": 23}, "nominal_atomic_percent": {"Ge": 23.0, "Se": 31.0, "Sn": 14.0, "Te": 32.0}, "method": "One cell of this glass, which learned potentials quenched from the melt and DFT then relaxed. One cell's values scatter about the glass's. The melts were cooled under a load, which was chosen to bring six trial glasses near their measured densities. So fast a quench leaves more disorder than a real glass has, and the composition may really crystallise or unmix. VASP then calculated the cells in r²SCAN+rVV10 at one k-point, without spin. A cell counts as relaxed if no force is over 0.15 eV/Å. A learned potential proposes how the ions follow a strain or a field, and directions in which it slides are pinned. That can leave one cell's modulus a fifth too high. The moduli are Voigt's averages, an upper bound. Neighbours are counted within 0.4 Å of the sum of their covalent radii but not across four-membered rings, and their means are over the atoms. The mean bond length averages each kind of bond's median. The formation energy is from the elements' crystals and molecules, whose runs had their own cutoff and k-meshes, with no correction. The electrons' responses are plain r²SCAN's. The spectrum is of independent electrons on a finer mesh, with the empty bands raised by HSE06's shift. Tauc's line is fitted where α is 100,000 to 400,000 per cm. The index is at 1550 nm, from that spectrum alone. The index leaves out the defects' absorption, below the Tauc gap or under 0.25 eV in r²SCAN. A nearly gapless cell's index can be a fifth from the others'.", "check_against_measurements": {"summary": "Against measurements on chalcogenide films and glasses, this method's mean error, and its root-mean-square error in a change, were: density 3% low and 4% (32 cases, and 1 with no value); Young's modulus 14% low and 20% (32 cases); index 7% high and 11% (18 cases); dielectric constant κ 4% high and 24% (8 cases, and 2 with no value); Tauc gap 22% low and 29% (27 cases). Over amorphous materials of all sorts, they were 1% high and 2% for 50 bond lengths, and 1% high and 13% for 53 coordination numbers. Between like materials the Tauc gap did no better than predicting no change. There were too few cases to judge dielectric constant κ. No formation energy or thermal conductivity was compared.", "properties": {"density": {"bar": "met", "least_change_taken_as_resolved": "10%"}, "Young's modulus": {"bar": "missed, with an error in a change of 20%, against a bar of 13% and 44% for predicting no change", "least_change_taken_as_resolved": "22%"}, "refractive index": {"bar": "missed, with an error in a change of 11%, against a bar of 3.5% and 22% for predicting no change", "least_change_taken_as_resolved": "13%"}, "mean bond length": {"bar": "missed, with an error in a change of 2.7% among films, against a bar of 2% and 22% for predicting no change", "least_change_taken_as_resolved": "4%"}, "mean coordination number": {"bar": "missed, with an error in a change of 13% (15% among films), against a bar of 10% and 69% for predicting no change", "least_change_taken_as_resolved": "17%"}}, "failed": {"Tauc gap, between like materials": "an error in a change of 29%, against a bar of 9% and 24% for predicting no change"}}, "doubts": ["Its gap in r²SCAN is under 0.25 eV on the spectrum's finer mesh, and defect levels often inflate such a cell's ε∞, which here is 13.1."], "atoms_in_the_cell": {"Ge": 23, "Se": 31, "Sn": 14, "Te": 32}, "density_g_per_cm3": 5.278, "youngs_modulus_gpa": 22.483, "mean_coordination": 2.78, "mean_bond_length_angstrom": 2.65, "formation_energy_ev_per_atom": -0.136, "static_dielectric_constant": 24.549, "refractive_index": 3.873, "tauc_gap_ev": 0.663, "bulk_modulus_gpa": 18.438, "shear_modulus_gpa": 8.669, "electronic_dielectric_constant": 13.076, "hse06_gap_between_levels_at_gamma_ev": 0.587, "failures": [], "structure_from_the_learned_potential": {"cubic_cell_side_angstrom": 14.553, "positions_angstrom": {"Ge": [[12.506, 3.645, 14.413], [8.659, 1.733, 11.457], [8.95, 13.805, 14.291], [2.778, 4.357, 6.835], [0.136, 10.838, 10.119], [12.009, 8.382, 9.054], [8.539, 13.543, 7.44], [9.02, 10.036, 14.405], [3.177, 6.585, 13.583], [0.016, 6.655, 0.688], [7.988, 8.255, 2.958], [6.887, 5.504, 2.799], [11.351, 0.817, 8.901], [6.317, 6.027, 8.229], [12.072, 12.676, 6.653], [5.415, 4.389, 11.861], [0.815, 6.401, 5.197], [6.213, 12.589, 7.665], [14.176, 13.841, 10.373], [3.266, 12.724, 11.008], [3.774, 11.538, 5.119], [7.743, 2.759, 3.613], [0.744, 2.771, 2.402]], "Se": [[6.546, 3.465, 1.647], [0.623, 12.809, 0.621], [11.877, 6.125, 8.301], [2.919, 5.017, 4.609], [5.376, 5.787, 13.919], [1.951, 5.276, 0.607], [13.665, 4.506, 5.173], [11.325, 9.889, 7.407], [9.953, 13.535, 1.844], [6.107, 11.49, 5.548], [10.333, 0.588, 12.783], [7.012, 0.342, 0.581], [8.957, 6.333, 1.94], [14.106, 7.387, 13.033], [5.69, 7.869, 6.867], [9.068, 8.404, 5.067], [4.0, 12.753, 13.429], [12.958, 1.3, 10.604], [2.709, 13.708, 5.492], [13.096, 11.994, 11.488], [9.654, 2.489, 9.349], [1.485, 14.488, 11.701], [12.71, 5.393, 1.483], [8.604, 5.688, 7.778], [8.091, 10.479, 2.076], [14.32, 8.575, 9.612], [2.114, 10.519, 11.373], [5.712, 7.549, 2.979], [1.377, 6.075, 7.724], [7.069, 4.586, 4.977], [6.625, 7.089, 10.36]], "Sn": [[11.17, 5.504, 5.528], [10.891, 11.086, 2.806], [5.455, 0.283, 13.11], [0.416, 10.106, 14.173], [4.083, 1.577, 4.957], [7.853, 8.846, 8.465], [13.417, 9.164, 5.82], [9.22, 5.807, 10.433], [2.789, 2.034, 10.304], [1.667, 13.51, 2.905], [11.44, 7.06, 13.512], [13.949, 4.045, 7.97], [12.914, 14.37, 0.744], [3.89, 8.906, 8.773]], "Te": [[3.109, 1.3, 2.117], [1.55, 2.1, 7.14], [6.909, 0.467, 4.505], [5.938, 10.921, 9.65], [0.496, 12.6, 8.236], [3.684, 11.418, 2.578], [10.36, 8.649, 11.036], [10.377, 2.751, 3.617], [12.36, 1.002, 6.58], [13.769, 0.704, 3.422], [13.56, 11.716, 4.448], [10.415, 2.408, 0.86], [6.679, 0.272, 10.601], [3.816, 2.498, 13.159], [11.407, 8.076, 3.903], [2.304, 9.979, 6.574], [0.057, 2.13, 14.328], [4.93, 3.846, 8.22], [0.162, 8.648, 2.3], [8.058, 1.535, 6.999], [3.283, 8.935, 0.221], [5.561, 10.183, 13.493], [11.825, 4.415, 12.066], [9.63, 12.48, 5.363], [11.601, 10.13, 0.124], [4.373, 14.391, 7.907], [8.259, 11.861, 12.716], [0.842, 4.122, 11.094], [7.555, 8.071, 13.563], [7.934, 3.801, 12.779], [2.662, 6.173, 11.018], [10.176, 13.095, 9.407]]}}, "structure_relaxed_by_dft": {"cubic_cell_side_angstrom": 14.586, "positions_angstrom": {"Ge": [[12.493, 3.814, 14.294], [8.668, 1.788, 11.544], [9.101, 13.798, 14.26], [2.83, 4.352, 6.894], [0.177, 10.811, 10.141], [12.041, 8.445, 8.979], [8.524, 13.554, 7.395], [9.12, 10.022, 14.499], [3.221, 6.584, 13.595], [14.584, 6.776, 0.631], [7.942, 8.334, 2.956], [6.859, 5.533, 2.851], [11.287, 0.872, 9.014], [6.288, 5.998, 8.266], [12.059, 12.845, 6.651], [5.492, 4.308, 12.012], [0.933, 6.397, 5.169], [6.219, 12.509, 7.587], [14.172, 13.824, 10.44], [3.24, 12.758, 11.079], [3.735, 11.563, 5.079], [7.733, 2.742, 3.574], [0.79, 2.908, 2.244]], "Se": [[6.412, 3.515, 1.691], [0.161, 12.993, 0.736], [11.897, 6.141, 8.355], [3.027, 4.897, 4.614], [5.381, 5.727, 14.029], [1.865, 5.293, 0.544], [13.773, 4.544, 5.165], [11.445, 10.02, 7.349], [10.478, 13.4, 1.591], [6.08, 11.416, 5.448], [10.408, 0.606, 12.754], [7.183, 0.18, 0.712], [8.909, 6.399, 1.944], [14.196, 7.615, 13.014], [5.594, 7.8, 6.867], [9.033, 8.513, 5.077], [3.994, 12.724, 13.512], [12.99, 1.283, 10.65], [2.812, 13.783, 5.517], [13.124, 11.906, 11.509], [9.607, 2.552, 9.437], [1.387, 14.409, 11.891], [12.652, 5.545, 1.363], [8.601, 5.803, 7.799], [8.031, 10.546, 2.032], [14.372, 8.565, 9.521], [2.161, 10.46, 11.403], [5.677, 7.586, 3.031], [1.433, 6.097, 7.698], [7.193, 4.589, 5.001], [6.562, 7.127, 10.381]], "Sn": [[11.226, 5.33, 5.703], [10.908, 10.903, 3.053], [5.537, 0.162, 13.306], [0.512, 10.193, 14.117], [3.914, 1.82, 4.809], [7.836, 8.783, 8.462], [13.499, 9.233, 5.732], [9.213, 5.856, 10.463], [2.948, 1.751, 10.489], [1.451, 13.534, 2.993], [11.458, 7.198, 13.406], [14.016, 3.911, 7.909], [12.845, 0.227, 1.112], [3.892, 8.837, 8.802]], "Te": [[2.979, 1.261, 2.05], [1.617, 2.059, 7.126], [6.798, 0.521, 4.576], [5.9, 10.912, 9.631], [0.538, 12.633, 8.291], [3.518, 11.468, 2.519], [10.336, 8.744, 10.905], [10.417, 2.673, 3.577], [12.234, 1.229, 6.691], [13.743, 1.117, 3.619], [13.492, 11.868, 4.405], [10.519, 2.347, 0.837], [6.689, 0.277, 10.754], [3.864, 2.381, 13.283], [11.35, 7.867, 4.083], [2.301, 10.059, 6.664], [14.528, 2.168, 14.267], [4.955, 3.772, 8.276], [0.29, 8.729, 2.261], [7.937, 1.515, 7.021], [3.381, 8.92, 0.289], [5.578, 10.04, 13.45], [11.991, 4.575, 11.918], [9.729, 12.832, 5.221], [11.683, 9.901, 0.34], [4.361, 14.292, 7.789], [8.492, 11.814, 12.745], [1.077, 3.981, 11.057], [7.689, 8.097, 13.501], [8.025, 3.799, 12.986], [2.776, 6.127, 10.996], [10.17, 13.121, 9.381]]}}, "run_times": ["melt and quench on a learned NEP in LAMMPS, and an anneal on PET-MAD-S 1.6, 6 runs (100 atoms): 1,200 to 1,234 s each on 4 vCPUs (AMD EPYC).", "r²SCAN+rVV10 relaxation in VASP, 6 runs (100 atoms): 455 to 1,556 s each on 16 vCPUs (AMD EPYC, Intel Xeon).", "r²SCAN response to a field in VASP, 4 runs (100 atoms): 1,786 to 3,167 s each on 16 vCPUs (AMD EPYC, Intel Xeon).", "r²SCAN+rVV10 force constants in VASP, 4 runs (100 atoms): 485 to 756 s each on 16 vCPUs (AMD EPYC, Intel Xeon).", "r²SCAN+rVV10 elastic constants in VASP, 6 runs (100 atoms): 854 to 1,891 s each on 16 vCPUs (AMD EPYC, Intel Xeon).", "HSE06 levels in VASP, 4 runs (100 atoms): 171 to 296 s each on 16 vCPUs (AMD EPYC, Intel Xeon).", "r²SCAN optical spectrum in VASP, 4 runs (100 atoms): 497 to 714 s each on 16 vCPUs (AMD EPYC, Intel Xeon)."]}